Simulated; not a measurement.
{"formula": "Sc4Ru3Sn", "space_group": "R-3m", "property": "relaxed structure and formation energy", "method": {"name": "r²SCAN", "program": "dft", "known_error": "On alloys and other crystals with few anions or none in our tests, it missed measured formation enthalpies by 0.05 eV per atom and volumes by 1.5% on average. Its competing phases and elements may have used one too. Put on one zero, their energies agreed within 0.13 meV per atom in nine of ten, but about one magnetic run in fifty ended in another state."}, "notes": ["A learned potential took the relaxation's first steps, and DFT finished it. No distortion of lower symmetry was looked for, except any that an order of spins or orbitals brings, so the crystal may be unstable against one.", "The values with spin–orbit coupling rest on a further run, with no atom moved. All the others leave it out.", "The hull is built from a list of measured and predicted phases of these elements, in the same method. Most of those were relaxed by a learned potential and then loosely by DFT, which in a few left the potential's cell as it was.", "In our tests the cohesive energies of 22 transition metals missed by 0.4 eV per atom on average, and a compound carries its elements' errors in proportion.", "The states at the Fermi level are averaged over about 0.1 eV.", "A label such as Sc1 counts that element's sites, in the structure's order.", "Our list of phases has no other structure of this formula, so none was compared.", "r²SCAN puts grey tin, the reference for Sn, about 0.1 eV per atom too far below white tin, the metal (against the real difference in Mehl et al., arXiv:2010.07168). So a metal's formation energy can be about 0.1 eV too high for each Sn atom, as our fit to measured intermetallics also finds, with a wide scatter. That changes its energy above the hull only where elemental Sn is a competing phase."], "values": {"formation_energy_eV_per_atom": -0.636, "energy_above_hull_meV_per_atom": 7, "cohesive_energy_eV_per_atom": 5.42, "band_gap_eV": 0.0, "states_at_fermi_level_per_eV_per_atom": 0.44, "unenhanced_sommerfeld_coefficient_mJ_per_K2_per_mol_of_atoms": 1.05, "density_g_per_cm3": 7.09, "volume_Å3_per_atom": 17.62, "magnetic_order": "none", "formation_energy_with_spin_orbit_eV_per_atom": -0.634, "band_gap_with_spin_orbit_eV": 0.0, "states_at_fermi_level_with_spin_orbit_per_eV_per_atom": 0.44, "dimensions_of_bonding": 3, "is_polar": false, "nearest_neighbours_Å": {"Sc–Ru": 2.66, "Sc–Sn": 2.91}, "neighbours": {"Sc1": "5 Ru (1 at 2.66, 3 at 2.76 and 1 at 3.04 Å), 3 Sn at 2.91 Å and 6 Sc (3 at 3.23 and 3 at 3.53 Å)", "Sc2": "7 Ru (1 at 2.76, 3 at 2.79 and 3 at 2.89 Å), 1 Sn at 2.99 Å and 6 Sc (3 at 3.14 and 3 at 3.23 Å)", "Ru1": "8 Sc (2 at 2.66 and 6 at 2.79 Å) [cube]", "Ru2": "8 Sc (4 at 2.76, 3 at 2.89 and 1 at 3.04 Å) and 3 Sn at 3.26 Å", "Sn": "8 Sc (6 at 2.91 and 2 at 2.99 Å) and 6 Ru at 3.26 Å"}, "shortest_distances_of_other_pairs_Å": {"Ru–Ru": 3.29}, "lowest_mixture_of_other_formulas": [{"formula": "Sc6Ru5Sn", "space_group": "Immm", "share_of_atoms": 0.5, "formation_energy_eV_per_atom": -0.632, "structure_is_from": "Alexandria"}, {"formula": "Sc3Ru2Sn", "space_group": "P4/mmm", "share_of_atoms": 0.5, "formation_energy_eV_per_atom": -0.655, "structure_is_from": "OQMD"}], "energy_above_that_mixture_meV_per_atom": 7}, "structure": {"cell": {"a": 4.617, "c": 22.905}, "sites": [["Sc", "6c", 0, 0, 0.1161], ["Sc", "6c", 0, 0, 0.3694], ["Ru", "3a", 0, 0, 0], ["Ru", "6c", 0, 0, 0.2489], ["Sn", "3b", 0, 0, 0.5]], "relaxed_in": "r²SCAN", "before_relaxation": {"source": "a calculated one from the Alexandria database", "space_group": "R-3m", "cell": {"a": 4.635, "c": 22.99}, "sites": [["Sc", "6c", 0, 0, 0.1162], ["Sc", "6c", 0, 0, 0.3695], ["Ru", "3a", 0, 0, 0], ["Ru", "6c", 0, 0, 0.2488], ["Sn", "3b", 0, 0, 0.5]]}}, "notes_on_the_results": {"notes": ["The formation energy is relative to hcp Sc (ferromagnetic in r²SCAN, unlike the real metal; the moments lower it by about 40 meV per atom), hcp Ru and grey Sn.", "The relaxed crystal is itself among the listed phases, one from Alexandria.", "No lower state came from starting with parallel or opposed spins."]}, "run_times": {"relaxation_and_ground_state": ["The learned potential PET-MAD, first guess at the structure, which DFT may not use (8 atoms): 17 s on 4 vCPUs (Intel Xeon).", "r²SCAN single point, 10 runs: from 10 s (8 atoms, 64 k-points, spin-polarised) to 30 s (16 atoms, 128 k-points, spin-polarised, light settings) on 4 vCPUs (AMD EPYC), summing to 2.8 min.", "r²SCAN single point, 2 runs (16 atoms, 128 k-points, spin-polarised, light settings): 13 to 18 s each on 16 vCPUs (AMD EPYC).", "r²SCAN relaxation (8 atoms, 256 k-points, 6 steps): 20 s on 4 vCPUs (AMD EPYC).", "r²SCAN single point with band energies (8 atoms, 392 k-points, bands at 154 k-points): 8 s on 16 vCPUs (AMD EPYC).", "r²SCAN single point with density of states (8 atoms, 196 k-points, 1,568-point k-mesh for the density of states): 16 s on 4 vCPUs (AMD EPYC).", "r²SCAN+SOC single point with density of states (8 atoms, 196 k-points, 1,568-point k-mesh for the density of states): 22 s on 16 vCPUs (AMD EPYC).", "Together these used 31 vCPU-minutes."]}}